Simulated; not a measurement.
{"formula": "In3UI2Cl6", "space_group": "C2/m", "property": "effective masses", "method": {"name": "r²SCAN+U without spin–orbit coupling or phonons, as the bare bands' conductivity masses, averaged over each edge's carriers at 300 K", "program": "The DFT code and BoltzTraP2 26.3.1"}, "notes": ["A carrier's mass is the harmonic mean over directions.", "The distance to the next band is the least at one k-point, among the states within 0.1 eV of the edge.", "The masses are averaged over magnetic domains.", "The moments are held in their order, which a real crystal may have lost at 300 K. Another order, even of nearly the same energy, can halve or double a heavy mass.", "Values are capped at 50 mₑ. A heavier mass is only rough, and the interpolation's noise can make it far too light.", "These masses can depend strongly on the U, and with the same U two codes differed by a quarter in one of our tests. Real carriers in such a crystal may hop as small polarons, which are left out.", "In reality an actinide's 5f bands are much changed by spin–orbit coupling and by correlation, which are left out, so the figures for any edge that is made of them are only a rough guide.", "The remaining notes are on the crystal's structure and ground state.", "The ground state's moments on uranium are the spins alone, without the orbital moments that spin–orbit coupling brings. The real moments on uranium, and their order, may be quite different, or they may vanish.", "The ground state's two gaps alone don't show whether spin–orbit coupling has inverted the bands.", "In our tests on UO₂, CeO₂ and CeF₃, the gap in r²SCAN+U was about 1 to 3 eV too narrow (against the measured gaps in Chen and Kaltsoyannis, J. Phys. Chem. C 126, 11426, 2022; Lukens et al., Chemical Science, 2023; and Itoh et al., Journal of Luminescence, 2009).", "With spin–orbit coupling a gap in r²SCAN+U is usually too narrow, unless the bands are inverted, so it needn't be nearer the real one than the gap without.", "r²SCAN+U can choose the wrong magnetic order, or give one to a crystal that really has none."], "caution": "Some of these results are doubtful; see the notes after them.", "values": {"electron_mass_mₑ": 0.63, "electron_masses_by_direction_mₑ": {"at 13° from [10−1]": 0.29, "along b": 0.8, "at 33° from the normal to the ab plane": 12}, "electron_density_of_states_mass_mₑ": 1.9, "effective_density_of_conduction_states_at_300_K_per_cm3": 6.6e+19, "distance_to_the_next_conduction_band_of_its_spin_eV": 0.26, "hole_mass_mₑ": "over 50", "hole_masses_by_direction_mₑ": {"along b": "over 50", "at 4° from [10−1]": "over 50", "at 24° from the normal to the ab plane": "over 50"}, "hole_density_of_states_mass_mₑ": 17, "effective_density_of_valence_states_at_300_K_per_cm3": 1.8e+21, "distance_to_the_next_valence_band_of_its_spin_eV": 0.0}, "structure": {"cell": {"a": 16.452, "b": 7.964, "c": 6.308, "beta": 97.17}, "sites": [["In", "2a", 0, 0, 0], ["In", "4f", 0.25, 0.25, 0.5], ["U", "2d", 0, 0.5, 0.5], ["I", "4i", 0.1501, 0, 0.8358], ["Cl", "4i", 0.3505, 0, 0.2648], ["Cl", "8j", 0.0634, 0.2464, 0.2616]], "relaxed_in": "r²SCAN+U (U = 1 eV on uranium)", "starting_structure": "a calculated one from the Alexandria database"}, "ground_state": {"method": "r²SCAN+U", "program": "dft", "energy_above_hull_meV_per_atom": 102, "magnetic_order": "antiferromagnetic"}, "notes_on_the_results": {"notes": ["Spin–orbit coupling, which is left out, takes much of r²SCAN+U's gap, so the real masses may be far from these, and even several times lighter.", "Holes: 53 mₑ along b, 57 at 4° from [10−1] and 120 at 24° from the normal to the ab plane, with a harmonic mean of 67. Their density-of-states mass, with all bands and valleys, is 17.4 mₑ. At the edge's own wavevector, the next band of its spin lies 0.02 eV lower. Among the states within 0.1 eV of the edge, that vertical distance falls to zero.", "The gap of these bands, 0.23 eV, is well under HSE06's, 0.60, so a light band's mass is probably too light.", "The magnetic cell is twice as large as the crystal's primitive cell. That folds the bands, so the next band can be the same one, brought from another wavevector.", "The remaining notes are on the crystal's structure and ground state.", "The crystal's relaxation moved far from the starting structure."], "on_the_method": {"known_error": "We have no test on magnets or on bands as narrow as its holes', whose masses depend strongly on the functional and the U, and whose real carriers often hop as small polarons."}}, "run_times": {"this_property": ["r²SCAN+U single point with band energies, 7 runs (24 atoms, 48 k-points, spin-polarised): from 2.1 min (bands at 1 k-point) to 13 min (bands at 320 k-points) on 16 vCPUs (Intel Xeon), summing to 50 min.", "BoltzTraP2, band interpolation and Boltzmann transport (24 atoms, 10 bands, 698 irreducible k-points): 29 s on 4 vCPUs (AMD EPYC).", "Together these used 13 vCPU-hours."]}}